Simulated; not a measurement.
{"formula": "Ir2Te2BrCl", "space_group": "Pmm2", "property": "orbital make-up of the electronic states", "method": {"name": "r²SCAN+rVV10, with Löwdin's projections of the states", "program": "our DFT code", "known_error": "In our tests on 61 crystals, our DFT code and VASP agreed within 0.05 eV on a centre and 1 point on a share nine times in ten, but another choice of orbitals often changes a share by 10 to 60% of itself, and typically moves a centre by 0.1 eV, or by 0.3 for an early metal's d and 0.7 for a metal's p."}, "notes": ["Our DFT code projects the states on free atoms' orbitals, made orthogonal by Löwdin's method, and our own script averages over energy, so counts and shares are approximate.", "A shell's centre is the mean energy of the middle 80% of its filled states, over all its element's atoms, and its marks are the means around their 10% and 90% points. Its count includes its share of the bonds, so a formally empty shell has one too.", "Energies are from the Fermi level, and states are counted down to −12 eV, or −17 for Te 5s, Te 5p, Br 4p and Cl 3p. A shell may have gaps between its marks, so its centre is a mean and needn't be a level. Weight in a distant band can pull a mark far out, and the centre too.", "Densities of states are of both spins, and are converged to about 5%, except beside narrow peaks and in dips. Those at the Fermi level are averaged over about 0.1 eV, so beside a steep edge they take in its tail.", "The rest of the states lies in shells that aren't named, such as most elements' outer s, or in no orbital, as between the atoms. Most metals' empty p shells aren't projected on, so their neighbours' counts and shares take in part of that weight.", "These states are calculated without spin–orbit coupling, which would split Br 4p, Ir 5d and Te 5p."], "caution": "The crystal's structure or ground state is in some doubt; see the notes after the results.", "structure": {"cell": {"a": 3.806, "b": 5.224, "c": 7.376}, "sites": [["Ir", "1a", 0, 0, 0], ["Ir", "1d", 0.5, 0.5, 0.3098], ["Te", "1b", 0, 0.5, 0.0734], ["Te", "1c", 0.5, 0, 0.2351], ["Br", "1b", 0, 0.5, 0.5468], ["Cl", "1c", 0.5, 0, 0.7808]], "relaxed_in": "r²SCAN+rVV10", "starting_structure": "a calculated one, made by putting other elements into a structure from the Materials Project or the Crystallography Open Database and relaxing it with the learned potential PET-OMat"}, "values": {"filled_shells": {"Ir 5d": {"electrons_per_atom": 7.9, "centre_eV": -2.73, "lower_mark_eV": -5.4, "upper_mark_eV": -1.0}, "Te 5s": {"electrons_per_atom": 1.8, "centre_eV": -12.25, "lower_mark_eV": -13.4, "upper_mark_eV": -8.0}, "Te 5p": {"electrons_per_atom": 3.9, "centre_eV": -4.24, "lower_mark_eV": -6.7, "upper_mark_eV": -1.3}, "Br 4p": {"electrons_per_atom": 5.3, "centre_eV": -3.32, "lower_mark_eV": -5.3, "upper_mark_eV": -1.0}, "Cl 3p": {"electrons_per_atom": 5.4, "centre_eV": -3.74, "lower_mark_eV": -5.5, "upper_mark_eV": -1.3}}, "states_at_the_fermi_level_per_eV_per_atom": 0.049, "mean_states_per_eV_per_atom_in_ranges_from_the_fermi_level": {"−1.5 to 0 eV": 0.81, "−0.3 to 0 eV": 0.077, "0 to 0.3 eV": 0.12, "0 to 1.5 eV": 0.18}, "shares_at_the_fermi_level_percent": {"Ir 5d": 40, "Te 5p": 35, "Br 4p": 13, "Cl 3p": 5, "Te 5s": 3, "the rest": 3}, "states_at_the_fermi_level_per_eV_per_atom_of_its_element": {"Ir 5d": 0.058, "Te 5s": 0.005, "Te 5p": 0.051, "Br 4p": 0.039, "Cl 3p": 0.014}}, "ground_state": {"method": "r²SCAN+rVV10", "program": "our DFT code", "energy_above_hull_meV_per_atom": 77, "magnetic_order": "none"}, "notes_on_the_results": {"notes": ["Within 1.5 eV of the Fermi level the density of states, per eV and atom and averaged over about 0.1 eV, is highest (1.81) at −1.05 eV. It stays above half of that from −2.18 to −0.83 eV, which reaches beyond those 1.5 eV. Within 1.5 eV of the Fermi level it is lowest (0.040) at −0.05 eV.", "The remaining notes are on the crystal's structure and ground state.", "The crystal's relaxation moved far from the starting structure.", "The ground state's bands, in r²SCAN+rVV10, touch or overlap only slightly, and that functional can close a real gap."]}, "run_times": {"this_property": ["Our DFT code, r²SCAN+rVV10 single point with density of states (6 atoms, 315 k-points, 1,989-point k-mesh for the density of states): 31 s on 16 vCPUs (Intel Xeon)."]}}